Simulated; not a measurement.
{"formula": "MnHfO3", "space_group": "R-3", "property": "effective masses", "method": {"name": "r²SCAN+U without spin–orbit coupling or phonons, as the bare bands' conductivity masses, averaged over each edge's carriers at 300 K", "program": "The DFT code and BoltzTraP2 26.3.1"}, "notes": ["A carrier's mass is the harmonic mean over directions.", "The distance to the next band is the least at one k-point, among the states within 0.1 eV of the edge.", "The moments are held in their order, which a real crystal may have lost at 300 K. Another order, even of nearly the same energy, can halve or double a heavy mass.", "These masses can depend strongly on the U, and with the same U two codes differed by a quarter in one of our tests. Real carriers in such a crystal may hop as small polarons, which are left out.", "Coordinates of k are in the reciprocal axes of the conventional cell.", "The remaining notes are on the crystal's structure and ground state.", "In our tests on oxides of divalent Mn or Ni, the gap in r²SCAN with a U was mostly too narrow, by up to 1.8 eV.", "r²SCAN+U can choose the wrong magnetic order, or give one to a crystal that really has none."], "caution": "Some of these results are doubtful; see the notes after them.", "values": {"electron_mass_mₑ": 0.5, "electron_masses_by_direction_mₑ": {"in the ab plane": 0.48, "along c": 0.54}, "electron_density_of_states_mass_mₑ": 0.48, "effective_density_of_conduction_states_at_300_K_per_cm3": 8.4e+18, "conduction_bottom_at": "Γ", "distance_to_the_next_conduction_band_of_its_spin_eV": 0.69, "hole_mass_mₑ": 5.4, "hole_masses_by_direction_mₑ": {"in the ab plane": 9.1, "along c": 3.0}, "hole_density_of_states_mass_mₑ": 17, "effective_density_of_valence_states_at_300_K_per_cm3": 1.8e+21, "valence_top_at": "near k = (0.01, 0.01, 0.64)", "distance_to_the_next_valence_band_of_its_spin_eV": 0.08}, "structure": {"cell": {"a": 5.407, "c": 14.462}, "sites": [["Mn", "6c", 0, 0, 0.1393], ["Hf", "6c", 0, 0, 0.3527], ["O", "18f", 0.0168, 0.308, 0.2539]], "relaxed_in": "r²SCAN+U (U = 1.7 eV on Mn)", "starting_structure": "a calculated one from the Open Quantum Materials Database"}, "ground_state": {"method": "r²SCAN+U", "program": "dft", "energy_above_hull_meV_per_atom": 31, "magnetic_order": "antiferromagnetic"}, "notes_on_the_results": {"on_the_method": {"known_error": "We have no test on magnets or on bands as narrow as its holes', whose masses depend strongly on the functional and the U, and whose real carriers often hop as small polarons."}}, "run_times": {"this_property": ["r²SCAN+U single point with band energies, 7 runs (10 atoms, 7×7×7 k-mesh, spin-polarised): from 13 s (bands at 1 k-point) to 33 s (bands at 320 k-points) on 16 vCPUs (AMD EPYC), summing to 2.6 min.", "BoltzTraP2, band interpolation and Boltzmann transport (10 atoms, 8 bands, 515 irreducible k-points): 36 s on 4 vCPUs (Intel Xeon).", "Together these used 44 vCPU-minutes."]}}